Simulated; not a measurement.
{"fragment": "CH3C(O)2CHC(CH2)O", "formula": "C5H6O3", "face": "Ru(10-15)", "about": "Part of a network of reactions for the thermal atomic layer deposition of Ru on itself. The slab was cut from the crystal at rev-vdW-DF2's lattice (a = 2.711, c = 4.276 Å), and is 7.2 Å thick, with its lowest 50% of atoms held. It has narrow (0001) terraces, between steps of both close-packed sorts. In rev-vdW-DF2's tests of this slab with Cl, CO and an adatom, a finer k-mesh than the energies' moved an energy of adsorption by up to 0.01 eV (0.6%), a wider cell (where the site was the same) by 0.01 eV (0.6%), and more held layers by 0.13 eV (7.0%), where the percentages are of those energies' mean size.", "method": "Plane-wave PAW DFT. rev-vdW-DF2 made the structures and vibrations, from starts that learned potentials proposed, and r²SCAN+rVV10, optB88-vdW and RPBE are single points on those structures. optB88-vdW is close kin to rev-vdW-DF2, so their agreement shows little, and RPBE has no dispersion, so it binds large fragments too weakly. A star marks what is adsorbed. Each fragment is alone in its cell on a clean face, where a film that grows is crowded and rough. Energies are electronic, with no zero-point energy unless they say so. The slab is Ru80, with its lowest 40 atoms held, in a cell of 1.35 nm² by 25 Å, with a dipole correction. Its k-mesh is 2×2 shifted for structures and 3×3 for energies, which are extrapolated from a Gaussian smearing of 0.2 eV. Each energy had a search for lower electronic states. rev-vdW-DF2's also tested for a magnet, and the other methods have spin only where it found one. Free molecules and solids were relaxed in rev-vdW-DF2 too, in cells and meshes of their own, and each method has one cutoff for them and the slab. Atoms count as bonded within 1.22 times the sum of their covalent radii plus 0.1 Å, and hollows of different stacking aren't told apart. Wavenumbers are with the slab held still, so by the reduced mass the stretch of a bond to one of its atoms is too low, by up to about half where that atom is much the lighter.", "search": "The learned potential PET-MAD relaxed 112 starts, which were made by docking it at random sites. It then tried 96 changes to the lowest. Another learned potential relaxed 144 more starts. DFT relaxed 4 of the proposed structures.", "known_errors": ["Against 9 binding energies of H, O and small molecules on Ru, Rh and Ir, derived from measurements, the mean absolute error was 0.33 eV (29% of the mean size) in rev-vdW-DF2, 0.49 (43%) in r²SCAN+rVV10, 0.33 (29%) in optB88-vdW and 0.29 (25%) in RPBE. In rev-vdW-DF2, all of them were too strong. RPBE's error is mostly that of NH₃ and two alkanes, which it binds too weakly or not at all. In rev-vdW-DF2, 7 differences between them of over 0.2 eV (0.61 on average) were 25% off, and 100% had the right sign. So rev-vdW-DF2 missed our pass mark (0.2 eV and 25%, with differences under 50% off and 85% right in sign). Trends between faces are barely tested. No measured case had a halogen, a precursor or a large ligand, or was on Mo or a compound.", "A random 75 early fragments were searched again, about three times as hard and from another seed. In rev-vdW-DF2 that found a state over 0.1 eV lower (3% of a mean formation energy) in 6 of them, by at most 0.8 eV. The larger ones among them had had about 50 to 65 starts on PET-MAD, where later ones have 112."], "first_starts_that_became_something_else_on_PET-MAD": {"CH3C(O)CHC(CH2)O* + O*": 33, "cyclo[C(O)CH(C(CH3)(O)2)CH2]*": 4, "CH3C(O)O* + CH2C(CH)O*": 2, "CH3C(O)2CC(CH2)O* + H*": 2, "others": 1}, "formation_energy_eV": {"reaction": "5 CH4(g) + 3 H2O(g) → CH3C(O)2CHC(CH2)O* + 10 H2(g)", "rev-vdW-DF2": 2.98, "r²SCAN+rVV10": 3.21, "optB88-vdW": 2.89, "RPBE": 6.29, "range": "3.40 eV, 88% of their mean size (0.32 eV without RPBE)", "signs": "agree"}, "in_rev-vdW-DF2": {"bonded": "C to 1 Ru (×2); O to 1 Ru; O to 2 Ru (×2)", "bonds_to_the_slab_Å": {"C1–Ru(s)": [2.19], "O5–Ru(s)": [2.02], "C6–Ru(s)": [2.17], "O13–Ru(s)": [2.08, 2.14], "O14–Ru(s)": [2.05, 2.13]}, "own_bonds_Å": {"C1–C4": 1.45, "C4–O5": 1.34, "C4–C6": 1.46, "C6–C8": 1.53, "C8–C9": 1.52, "C8–O13": 1.43, "C8–O14": 1.42}, "bader_charge_e": -1.62, "bader_charges_e": {"C1": -0.16, "C4": 0.57, "O5": -1.04, "C6": -0.14, "C8": 0.93, "C9": 0.03, "O13": -0.98, "O14": -1.0}, "work_function_eV": {"clean": 4.87, "with_it": 4.62}, "d_band_centre_of_the_bonded_atoms_when_clean_eV": -1.45, "largest_move_of_a_slab_atom_Å": 0.12, "wavenumbers_cm-1": "115 135 178 202 229 243 287 322 358 406 429 448 482 502 552 586 633 646 703 769 798 862 866 921 937 992 1040 1074 1147 1185 1252 1315 1345 1390 1423 1425 2937 2977 3000 3014 3038 3089", "poses_and_their_eV_above_it_on_the_structures_mesh": [["C to 1 Ru (×2); O to 1 Ru; O to 2 Ru (×2)", 0.0], ["C to 1 Ru (×2); O to 1 Ru; O to 2 Ru (×2)", 0.25], ["C to 1 Ru (×3); O to 1 Ru (×2); O to 2 Ru", 0.32], ["C to 1 Ru (×2); O to 2 Ru (×2); C to 2 Ru; H to 1 Ru; O to 1 Ru", 0.73]], "structure_Å": "C1 0.00 0.00 1.42; H2 1.05 0.27 1.53; H3 -0.70 0.63 1.99; C4 -0.35 -1.41 1.50; O5 -1.61 -1.69 1.83; C6 0.54 -2.55 1.28; H7 0.21 -3.43 1.84; C8 2.07 -2.41 1.32; C9 2.64 -2.34 2.73; H10 2.39 -3.26 3.28; H11 3.73 -2.23 2.68; H12 2.21 -1.48 3.27; O13 2.62 -3.56 0.67; O14 2.42 -1.22 0.63; Ru(s) -0.43 0.02 -0.73; Ru(s) -2.46 -1.61 0.00; Ru(s) -0.15 -2.70 -0.76; Ru(s) 2.20 -3.82 -1.41; Ru(s) 4.53 -3.56 -0.15; Ru(s) 1.92 -1.09 -1.44; Ru(s) 4.28 -0.85 -0.17"}, "run_times": ["a search for a fragment's poses with the learned potential PET-MAD (94 atoms): 884 s on 16 vCPUs (AMD EPYC).", "relaxations with a learned potential, and not DFT (94 atoms): 44 s on one shared H100.", "rev-vdW-DF2 relaxation of a slab, 5 runs (80 to 94 atoms): 45 to 525 s each on 16 vCPUs (AMD EPYC, Intel Xeon).", "rev-vdW-DF2 single point on a slab, with a search for lower electronic states, 3 runs (80 to 94 atoms): 31 to 494 s each on 16 vCPUs (AMD EPYC).", "r²SCAN+rVV10 single point on a slab, with a search for lower electronic states, 2 runs (80 to 94 atoms): 170 to 211 s each on 16 vCPUs (AMD EPYC).", "optB88-vdW single point on a slab, with a search for lower electronic states, 2 runs (80 to 94 atoms): 45 to 288 s each on 16 vCPUs (AMD EPYC, Intel Xeon).", "RPBE single point on a slab, with a search for lower electronic states, 2 runs (80 to 94 atoms): 39 to 124 s each on 16 vCPUs (AMD EPYC, Intel Xeon).", "rev-vdW-DF2 force constants of an adsorbate by finite differences in the DFT code, 3 runs (94 atoms): 636 to 1,627 s each on 16 vCPUs (AMD EPYC, Intel Xeon)."]}